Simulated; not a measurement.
{"formula": "Sr7Hf(BO3)6", "space_group": "R-3", "property": "point defect", "of": {"defect": "Si on B's site"}, "method": {"name": "r²SCAN supercell at one k-point, searched from several starting structures in PBEsol, corrected for its size, and set against HSE06's band edges", "program": "VASP 6.6.1, with our DFT code for the band edges and the permittivity, and pydefect 0.10.1 for the correction"}, "notes": ["Charges from +1 to −1 were calculated, in a supercell of 64 atoms whose images lie 9.6 Å apart. There, at one mean-value k-point, away from Γ, VASP relaxed eleven defect structures with PBEsol, and then, with r²SCAN, the best at each charge that the defect held. A relaxation stops, often at its first step in the second functional, once it is predicted to gain under 4 meV more in the first or 8 meV in the second, and that gain is counted. One that runs out of steps may have up to 50 meV left. The size correction (after Kumagai and Oba) uses a static permittivity of 10.5 to 11.1 by axis.", "The remaining notes are on the crystal's structure and ground state.", "The gap in r²SCAN is typically 20 to 30% too narrow, by our tests."], "caution": "Some of these results are doubtful; see the notes after them.", "values": {"host_band_gap_eV": 6.12, "stable_charges": [1, -1], "transition_levels": [{"charges": "+1/-1", "above_valence_band_eV": 4.59, "below_conduction_band_eV": 1.53}], "formation_energy_with_fermi_level_at_valence_band_top_eV": {"+1": -2.64, "0": 2.4, "-1": 6.55}, "formation_energy_with_fermi_level_in_mid_gap_eV": 0.43, "growth_for_these_energies": {"favours_the_defect": "most", "chemical_potentials_from_elements_at_0_K_eV": {"Si": -0.76, "B": -0.27}, "in_equilibrium_with": ["solid Sr₃(BO₃)₂ from the Materials Project", "solid HfB₂ from the Materials Project", "solid SrHfO₃ from the Materials Project", "solid SrSiO₃ from the Materials Project"]}, "capture_of_a_carrier": {"charge_before": -1, "captures": "hole", "zero_phonon_line_eV": 4.15, "relaxation_energy_eV": 1.38, "mean_phonon_energy_meV": 78, "huang_rhys_factor": 17.6, "classical_barrier_to_nonradiative_capture_eV": 1.39, "emission_peak_if_radiative_eV": 2.77, "emission_width_at_300_K_eV": 0.81}}, "structure": {"cell": {"a": 12.497, "c": 9.413}, "sites": [["Sr", "3a", 0, 0, 0], ["Sr", "18f", 0.0406, 0.4628, 0.316], ["Hf", "3b", 0, 0, 0.5], ["B", "18f", 0.0553, 0.1988, 0.2429], ["O", "18f", 0.0067, 0.7428, 0.7992], ["O", "18f", 0.0399, 0.1561, 0.3844], ["O", "18f", 0.0475, 0.8669, 0.1581]], "relaxed_in": "r²SCAN", "starting_structure": "a calculated one from the Materials Cloud three-dimensional crystals database, as copied in the data set Massive Atomic Diversity"}, "ground_state": {"method": "r²SCAN", "program": "our DFT code", "energy_above_hull_meV_per_atom": 0, "magnetic_order": "none"}, "notes_on_the_results": {"notes": ["Aligned by the mean electrostatic potential, HSE06's valence-band top lies 0.83 eV below r²SCAN's, and its conduction-band bottom 0.30 eV above r²SCAN's, whose gap is 4.99 eV with the supercell's settings. These values leave out spin–orbit coupling, which hardly changes the ground state's gap. Unless it is said below, a deep level stays put while those edges move, so its depth changes by that edge's shift.", "The level (+1/−1) takes more than one electron at once (negative U), and there the charge 0 lies 0.45 eV higher.", "At a charge of +1, it has 4 O at 1.60 to 1.72 Å, where B had 3 O at 1.36 to 1.41 Å, and lies 0.5 Å off the site, and 2 O atoms have moved 0.8 to 0.9 Å towards the defect's site. At a charge of −1, it has 3 O at 1.64 to 1.69 Å, where B had 3 O at 1.36 to 1.41 Å, and lies 0.5 Å off the site.", "At a charge of −1 the defect can capture a hole from the valence-band top, which frees 4.15 eV. The atoms then move, by 2.7 amu^½ Å in mass-weighted distance, and give 1.38 eV to phonons, so the emission peaks at 2.77 eV. Of that relaxation, 0.48 eV is the correction for the cell's size, mostly for the ions' polarisation beyond it. The motion and its forces are only those within the cell. By the forces that set off that motion, the phonons' mean energy is 78 meV, and so the Huang–Rhys factor is 18. That makes the band 0.77 eV wide at half its height in the cold, and 0.81 eV at 300 K. The two states' parabolas cross 1.4 eV up, which is the classical barrier to capture without light. Any error in HSE06's gap passes into these energies. This capture is at the level (0/−1), 4.15 eV above the valence-band top and 1.98 eV below the conduction-band bottom. That isn't among the levels above, since the state at a charge of 0 misses being stable by 0.45 eV where it comes nearest. In that state, with one unpaired electron and 69% of the atoms' spin on one Si and two O, it has 3 O at 1.60 to 1.62 Å, where B had 3 O at 1.36 to 1.41 Å, and lies 0.4 Å off the site. Stiff modes rule the phonons' mean energy, so the Huang–Rhys factor is a lower bound. The hole is taken from its band's edge, though by this method it first traps itself in this crystal, by 1.04 eV, which would lower the zero-phonon line by as much. In our tests in GaN, this method's emission peaks were 0.15 to 0.9 eV too low.", "O₂ is taken as no richer than at 1000 K and 1 bar, and all else is at 0 K. With the Fermi level less than 2.64 eV above the valence-band top its energy is below zero, so it would form until it had pushed the Fermi level back.", "Only the nearest neighbours are listed, so longer bonds may be left out. HSE06 often makes so wide a gap too narrow, by a few tenths of an eV or, in the widest, by over 2 eV, so levels may lie further from one edge or both than is given, and one just inside the true gap may be missed. The edges' error also passes into the formation energies of charged states, and of those with a shallow or localised carrier."], "on_the_method": {"known_error": "Twenty donors' levels were 0.15 eV from measured ones on average, but the seven deeper than 0.1 eV were 0.4 off and the worst 1.4; formation energies were 0.5 eV off for Schottky and Frenkel pairs, nearly all in halides, and a like calculation of neutral oxygen vacancies was 0.8 eV off."}}, "run_times": {"this_property": ["Our DFT code, HSE06 single point with band energies (32 atoms, 3×3×3 k-mesh, bands at 1 k-point): 1.9 min on 16 vCPUs (AMD EPYC).", "Our DFT code, r²SCAN single point with band energies (32 atoms, 54 k-points, bands at 4 k-points): 10 s on 16 vCPUs (AMD EPYC).", "Our DFT code, r²SCAN DFPT Γ-point phonons, permittivity and Born charges with their ground state (32 atoms, 3×3×3 k-mesh, further k-points of its own for the field's response): 76 s on 16 vCPUs (AMD EPYC).", "pydefect, finite-size charge corrections, 11 runs: 2 to 3 s each on 4 vCPUs (AMD EPYC), summing to 32 s.", "Its runs, timed or not, include those on the perfect crystal, and any on an element, but not those behind its hull of competing phases."]}}